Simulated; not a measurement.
{"formula": "C10H12O2", "space_group": "P-1", "property": "refractive index and optical absorption", "method": {"name": "r²SCAN+rVV10 by independent particles, moved to HSE06's gap, without excitons, local fields, phonons or spin–orbit coupling", "program": "dft", "known_error": "In our tests on three crystals of molecules or rare-gas atoms the refractive index was 6 to 9% too high, partly because their relaxed cells are denser than the measured ones."}, "notes": ["Local fields, which are strong in a molecule or a molecular ion, would lower the index most along its bonds, and can halve the birefringence, though they hardly changed a carbonate's.", "The onsets rest on HSE06's gap, which is too narrow in such crystals, and leave out excitons, which lower a real edge and so take back much of that error, or reverse it. In our two tests, that gap lay 0.3 and 0.4 eV above the measured edge of absorption.", "Coordinates of k are in the reciprocal axes of the conventional cell.", "The remaining notes are on the crystal's structure and ground state.", "In a crystal of molecules, the gap in r²SCAN+rVV10 was typically 35 to 45% narrower than by G₀W₀ in our tests."], "structure": {"cell": {"a": 6.071, "b": 9.806, "c": 11.35, "alpha": 102.63, "beta": 92.68, "gamma": 93.86}, "sites": [["C", "2i", 0.0316, 0.4872, 0.129], ["C", "2i", 0.1577, 0.4024, 0.0266], ["C", "2i", 0.1689, 0.6142, 0.1901], ["C", "2i", 0.1684, 0.0672, 0.7777], ["C", "2i", 0.1892, 0.477, 0.9237], ["C", "2i", 0.2726, 0.9914, 0.8252], ["C", "2i", 0.2862, 0.4594, 0.5421], ["C", "2i", 0.2895, 0.7153, 0.2395], ["C", "2i", 0.297, 0.0969, 0.4906], ["C", "2i", 0.3117, 0.9042, 0.0124], ["C", "2i", 0.3411, 0.608, 0.5261], ["C", "2i", 0.3517, 0.2116, 0.4747], ["C", "2i", 0.3543, 0.0464, 0.0988], ["C", "2i", 0.3997, 0.9028, 0.8875], ["C", "2i", 0.4083, 0.3524, 0.4551], ["H", "2i", 0.0604, 0.3024, 0.9929], ["H", "2i", 0.0747, 0.134, 0.7359], ["H", "2i", 0.1111, 0.3896, 0.2617], ["H", "2i", 0.1088, 0.4306, 0.5271], ["H", "2i", 0.1344, 0.8734, 1.002], ["H", "2i", 0.237, 0.7148, 0.8116], ["H", "2i", 0.276, 0.4134, 0.8517], ["H", "2i", 0.2553, 0.6828, 0.5905], ["H", "2i", 0.2543, -0.0045, 0.5063], ["H", "2i", 0.2898, 0.5762, 0.9561], ["H", "2i", 0.2667, 0.1251, 0.0645], ["H", "2i", 0.3173, 0.3801, 0.0638], ["H", "2i", 0.2869, 0.6169, 0.4352], ["H", "2i", 0.2945, 0.0435, 0.1876], ["H", "2i", 0.3331, 0.4518, 0.6344], ["H", "2i", 0.3986, 0.8033, 0.2841], ["H", "2i", 0.3939, 0.8245, 0.0481], ["H", "2i", 0.4355, 0.3061, 0.2777], ["O", "2i", 0.023, 0.5954, 0.7855], ["O", "2i", 0.3346, 0.3574, 0.3342], ["O", "2i", 0.3876, 0.7622, 0.8182]], "relaxed_in": "r²SCAN+rVV10", "starting_structure": "a measured one from the Crystallography Open Database"}, "values": {"refractive_index_at_long_wavelengths": 1.63, "electronic_permittivity": 2.65, "refractive_index_at_589_nm": 1.65, "refractive_index_at_589_nm_by_polarisation": {"at 43° from c": 1.56, "at 41° from a": 1.64, "at 12° from b": 1.73}, "birefringence_at_long_wavelengths": 0.161, "birefringence_at_589_nm": 0.174, "abbe_number": 47, "onset_of_direct_absorption_at_1_per_μm_eV": 6.65, "onset_above_band_gap_eV": 0.26, "onset_of_direct_absorption_at_10_per_μm_eV": 6.86, "direct_absorption_at_589_nm_per_μm": 0, "efficiency_of_an_ideal_solar_cell_0.5_μm_thick_by_direct_absorption_percent": 0.0}, "ground_state": {"method": "r²SCAN+rVV10", "program": "dft", "energy_above_hull_meV_per_atom": 311, "magnetic_order": "none"}, "notes_on_the_results": {"notes": ["Every transition is moved up by 1.03 eV, which makes the least direct gap 6.49 eV, as in HSE06. The band gap in HSE06 is 6.39 eV, and without phonons nothing is absorbed between the two.", "The transition across r²SCAN+rVV10's least direct gap, at a point near k = (0.02, 0.11, −0.52), is weak: its Kane energy 2|p|²/m is 0.08 eV, as a mean over polarisations. The first transition at that point whose mean Kane energy is 1 eV or more lies 0.61 eV higher.", "Some polarisation reaches 1 per μm at 6.62 eV, and at 6.74 eV all of them do, a spread of 0.12 eV. The first polarisation lies at 6° from b and the last at 41° from c, 80° apart.", "Up to 13 eV, the mean ε₂, smoothed by 0.1 eV, has a peak of 3.5 at 7.7 eV.", "The remaining notes are on the crystal's structure and ground state.", "Its volume ends 6% smaller than in the measured structure from which it began. The calculation leaves out thermal and zero-point expansion."]}, "run_times": {"this_property": ["HSE06 single point with band energies (72 atoms, 12 k-points, bands at 7 k-points): 35 s on 32 vCPUs (AMD EPYC).", "r²SCAN+rVV10 single point with independent-particle optics (72 atoms, 30 k-points, 261 bands, k·p interpolation between the k-points): 35 s on 16 vCPUs (AMD EPYC).", "r²SCAN+rVV10 single point with independent-particle optics (72 atoms, 30 k-points, 1 k-point for the optics, 113 empty bands): 30 s on 16 vCPUs (AMD EPYC).", "Together these used 36 vCPU-minutes."]}}